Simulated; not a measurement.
{"formula": "YbPt", "space_group": "Pnma", "property": "electric field gradients and quadrupole couplings", "method": {"name": "r²SCAN", "program": "dft", "known_error": "These runs use the DFT code's usual PAW data, as the ground state did."}, "notes": ["The gradients are for atoms at rest. Vzz is the tensor's principal value of largest size.", "Spin–orbit coupling is left out, which can move the gradients at and beside Yb and Pt. In our tests it moved some heavy elements' by next to nothing, and Bi's in Bi₂Se₃ by over half.", "We haven't compared a gradient at Pt with measurement, so the known error doesn't cover it.", "The gradients are those of the magnetic state, whose order, uneven filling of the orbitals or slight distortion can give a site a gradient or an asymmetry that the structure's symmetry forbids. Where it makes a site's atoms differ, the largest is given.", "The remaining notes are on the crystal's structure and ground state.", "A real form can lie above another if it is made at high pressure or temperature. DFT can also misrank two forms, as r²SCAN puts rutile above anatase, and hcp Co above bcc.", "r²SCAN binds trivalent Yb too weakly, by about 0.6 eV for each Yb atom beyond its usual error, and divalent YbCl₂ by 0.4, in our tests against measurement. It also puts Yb's filled 4f levels too high, which narrows the gap of a compound of divalent Yb or closes it.", "r²SCAN can give a metal moments that are too large, or that the real one lacks, and can choose the wrong order."], "caution": "The crystal's structure or ground state is in some doubt; see the notes after the results.", "structure": {"cell": {"a": 7.158, "b": 4.333, "c": 5.603}, "sites": [["Yb", "4c", 0.1807, 0.25, 0.1364], ["Pt", "4c", 0.0412, 0.25, 0.6508]], "relaxed_in": "r²SCAN", "starting_structure": "a measured one from the Crystallography Open Database"}, "values": {"sites": {"Yb": {"Vzz_1e21_V_per_m2": null}, "Pt": {"Vzz_1e21_V_per_m2": 14.5, "asymmetry": 0.42, "Vzz_axis": "at 89° to its shortest bond (to Pt)"}}}, "ground_state": {"method": "r²SCAN", "program": "dft", "energy_above_hull_meV_per_atom": 7, "magnetic_order": "antiferromagnetic", "kind_of_order_is_decided_in_this_method": false}, "notes_on_the_results": {"notes": ["In 10²¹ V/m², Vzz comes out as −5.18 (asymmetry 0.61) at Yb. That isn't given as a value, since the f shell may be partly filled, and this calculation can't be relied on for which of its orbitals are filled.", "By Löwdin's projections in the DFT code, Pt's d orbitals hold 9.11 electrons, and dxy + dx²−y² − (dxz + dyz)/2 − dz² is −0.04, with z along the axis of Vzz. These counts move charge from anions to cations, so they compare only between sites with like neighbours, and to about 0.03 electron. A positive imbalance makes Vzz more positive, but uneven p orbitals, which aren't counted, often outweigh it.", "The gradient at Pt is what is left of large parts that cancel.", "The remaining notes are on the crystal's structure and ground state.", "Its volume ends 5% larger than in the measured structure from which it began, which is beyond the usual error.", "The crystal lies 7 meV per atom above another structure of this formula, one built by analogy with a form of CePt, in space group Cmcm.", "The magnetic order is undecided, since the lowest states are too close to rank with confidence.", "Spin–orbit coupling takes the ground state's largest spin moment from 0.41 to 0.28 μB."]}, "run_times": {"this_property": ["r²SCAN single point with electric field gradients (16 atoms, 576 k-points, spin-polarised): 5.7 min on 16 vCPUs (Intel Xeon).", "r²SCAN single point with electric field gradients on a coarser k-mesh as a check (16 atoms, 240 k-points, spin-polarised): 2.9 min on 16 vCPUs (Intel Xeon).", "r²SCAN single point (16 atoms, 240 k-points, spin-polarised): 5.5 min on 16 vCPUs (AMD EPYC).", "Together these used 3.8 vCPU-hours."]}}